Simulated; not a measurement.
{"formula": "Li2ZrSnSe4", "space_group": "P2/m", "property": "band gap", "method": {"name": "HSE06, without phonons or spin–orbit coupling, but for the values that name the coupling", "program": "dft", "known_error": "In our tests HSE06 closed several narrow gaps, of up to 0.3 eV, and an optical one of 0.75 eV. A zero can also be false where the real crystal has a lower symmetry."}, "notes": ["The calculation keeps the crystal's symmetry, so it could miss a gap that needs orbitals or charges to order, or atoms to pair."], "values": {"band_gap_eV": 0.0, "band_gap_with_spin_orbit_eV": 0.0}, "structure": {"cell": {"a": 6.781, "b": 3.948, "c": 7.136, "beta": 109.93}, "sites": [["Li", "1a", 0, 0, 0], ["Li", "1f", 0, 0.5, 0.5], ["Zr", "1e", 0.5, 0.5, 0], ["Sn", "1g", 0.5, 0, 0.5], ["Se", "2m", 0.2566, 0, 0.7641], ["Se", "2n", 0.2502, 0.5, 0.2226]], "relaxed_in": "r²SCAN", "starting_structure": "a calculated one from the Alexandria database"}, "ground_state": {"method": "r²SCAN", "program": "dft", "energy_above_hull_meV_per_atom": 55, "band_gap_eV": 0.0, "band_gap_with_spin_orbit_eV": 0.0, "magnetic_order": "none"}, "notes_on_the_results": {"notes": ["The valence and conduction bands overlap, by at least 0.06 eV.", "When HSE06 is made self-consistent with spin–orbit coupling, any gap is still under 0.05 eV."]}, "run_times": {"this_property": ["HSE06 single point with band energies (8 atoms, 96 k-points, bands at 5 k-points): 28 s on 16 vCPUs (Intel Xeon).", "HSE06+SOC single point with band energies (8 atoms, 96 k-points, bands at 2 k-points): 4.1 min on 16 vCPUs (Intel Xeon).", "Together these used 73 vCPU-minutes."]}}